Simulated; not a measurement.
{"formula": "Ga2AsP", "space_group": "R3m", "property": "point defect", "of": {"defect": "O on P's site"}, "method": {"name": "HSE06 supercell at one k-point, with the atoms held where r²SCAN left them after a search in PBEsol, and corrected for its size", "program": "VASP 6.6.1, with our DFT code for the band gap and the permittivities, and pydefect 0.10.1 for the correction", "known_error": "Twenty donors' levels were 0.13 eV from measured ones on average, but the eight deeper than 0.1 eV were 0.3 off and the worst 1.2."}, "notes": ["Charges from +1 to −1 were calculated, in a supercell of 48 atoms whose images lie 10.4 Å apart. There, at one mean-value k-point, away from Γ, VASP relaxed ten defect structures with PBEsol, and then, with r²SCAN, the best at each charge that the defect held. A relaxation stops, often at its first step in the second functional, once it is predicted to gain under 4 meV more in the first or 8 meV in the second, and that gain is counted. One that runs out of steps may have up to 50 meV left. The size correction (after Kumagai and Oba) uses a static permittivity of 12.3 to 12.4 by axis.", "Only the nearest neighbours are listed, so longer bonds may be left out.", "The remaining notes are on the crystal's structure and ground state.", "The gap in r²SCAN is typically 20 to 30% too narrow, by our tests."], "caution": "The crystal's structure or ground state is in some doubt; see the notes after the results.", "values": {"host_band_gap_eV": 1.85, "stable_charges": [1, -1], "further_charges_may_be_stable": true, "transition_levels": [{"charges": "+1/-1", "above_valence_band_eV": 1.02, "below_conduction_band_eV": 0.83}]}, "structure": {"cell": {"a": 3.93, "c": 19.261}, "sites": [["Ga", "3a", 0, 0, 0], ["Ga", "3a", 0, 0, 0.4952], ["As", "3a", 0, 0, 0.6224], ["P", "3a", 0, 0, 0.1226]], "relaxed_in": "r²SCAN", "starting_structure": "a calculated one from the Materials Project"}, "ground_state": {"method": "r²SCAN", "program": "our DFT code", "energy_above_hull_meV_per_atom": 10, "magnetic_order": "none"}, "notes_on_the_results": {"notes": ["VASP then ran HSE06 on three of the defect's structures and on the perfect cell, with the atoms held. Those are the states that were stable in r²SCAN or might become so, and the hybrid hasn't tested any other charge. The valence-band top is the perfect cell's highest level, moved by r²SCAN's step from its k-point to the true top, and the gap of 1.9 eV is HSE06's by our DFT code.", "As the Fermi level rises through the gap, the defect's charge goes from +1 to −1. (+1/−1) lies 1.02 eV above the valence-band top and 0.83 eV below the conduction-band bottom. It takes more than one electron at once, but there the charge 0 lies 0.09 eV higher, so near that a negative U isn't shown.", "Counting from the valence-band top, the study from r²SCAN's energies, in the same gap, has (+1/−1) at 0.92 eV.", "At a charge of +1, it has 3 Ga at 2.00 to 2.07 Å, where P had 4 Ga at 2.36 to 2.39 Å (of which 1 Ga is now 3.13 Å away), and lies 0.4 Å off the site. At a charge of −1, it has 3 Ga at 1.97 to 2.01 Å, where P had 4 Ga at 2.36 to 2.39 Å (of which 1 Ga is now 3.17 Å away), and lies 0.9 Å off the site, and one Ga atom has moved 1.0 Å towards the defect's site.", "The remaining notes are on the crystal's structure and ground state.", "Another structure of this formula, one from Alexandria in space group I-42d, lies 6 meV per atom below the crystal."]}, "run_times": {"this_property": ["Our DFT code, r²SCAN single point (4 atoms, 108 k-points): 2 s on 4 vCPUs (AMD EPYC 9R45).", "Our DFT code, HSE06 single point with band energies (4 atoms, 196 k-points, bands at 1 k-point): 16 s on 16 vCPUs (AMD EPYC).", "Our DFT code, r²SCAN single point with band energies (4 atoms, 256 k-points, bands at 4 k-points): 5 s on 4 vCPUs (Intel Xeon 6975P-C).", "Our DFT code, r²SCAN DFPT Γ-point phonons, permittivity and Born charges with their ground state (4 atoms, 256 k-points, 864-point k-mesh for the density and further k-points of its own for the field's response): 1.8 min on 4 vCPUs (AMD EPYC).", "pydefect, finite-size charge corrections, 11 runs: 2 to 3 s each on 4 vCPUs, summing to 28 s.", "Its runs, timed or not, include those on the perfect crystal, and the semilocal search for the defect's structures."]}}